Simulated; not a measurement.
{"formula": "Zn2AlO2N", "space_group": "Cmc2_1", "property": "point defect", "of": {"defect": "Li on Zn's site"}, "method": {"name": "r²SCAN supercell at one k-point, searched from several starting structures in PBEsol, corrected for its size, and set against HSE06's band edges", "program": "VASP 6.6.1, with our DFT code for the band edges and the permittivity, and pydefect 0.10.1 for the correction", "known_error": "Twenty-four acceptors' levels were 0.26 eV from measured ones on average, and mostly too deep, and localised holes were up to 0.8 eV too deep; formation energies were 0.5 eV off for Schottky and Frenkel pairs, nearly all in halides, and a like calculation of neutral oxygen vacancies was 0.8 eV off."}, "notes": ["Charges from +1 to −1 were calculated, in a supercell of 72 atoms whose images lie 9.5 Å apart. There, at one mean-value k-point, away from Γ, VASP relaxed ten defect structures with PBEsol, and then, with r²SCAN, the best at each charge that the defect held. A relaxation stops, often at its first step in the second functional, once it is predicted to gain under 4 meV more in the first or 8 meV in the second, and that gain is counted. One that runs out of steps may have up to 50 meV left. The size correction (after Kumagai and Oba) uses a static permittivity of 8.0 to 10.1 by axis.", "The remaining notes are on the crystal's structure and ground state.", "The gap of an oxide of Zn, Cd, In or tetravalent Sn in r²SCAN is often half the real one."], "caution": "Some of these results are doubtful; see the notes after them.", "values": {"host_band_gap_eV": 3.31, "stable_charges": [0, -1], "further_charges_may_be_stable": true, "transition_levels": [{"charges": "0/-1", "above_valence_band_eV": 1.65, "below_conduction_band_eV": 1.66, "kind": "hole localised at the defect"}], "formation_energy_with_fermi_level_at_valence_band_top_eV": {"0": 1.91, "-1": 3.56}, "formation_energy_with_fermi_level_in_mid_gap_eV": 1.9, "growth_for_these_energies": {"chemical_potentials_from_elements_at_0_K_eV": {"Li": -1.73, "Zn": 0.0}, "in_equilibrium_with": ["the phases into which the crystal would decompose, in its place", "elemental Zn", "solid Zn₃N₂ from the Materials Project", "solid ZnAl₂O₄ from the Materials Project", "solid LiAlO₂ from the Materials Project"]}, "unpaired_electrons": {"0": 1, "-1": 0}, "capture_of_a_carrier": {"charge_before": 0, "captures": "electron", "zero_phonon_line_eV": 1.66, "relaxation_energy_eV": 0.8, "mean_phonon_energy_meV": 67, "huang_rhys_factor": 11.9, "classical_barrier_to_nonradiative_capture_eV": 0.23, "emission_peak_if_radiative_eV": 0.86, "emission_width_at_300_K_eV": 0.59}}, "structure": {"cell": {"a": 9.463, "b": 5.531, "c": 5.169}, "sites": [["Zn", "8b", 0.1594, 0.1751, 0], ["Al", "4a", 0, 0.3406, 0.4963], ["O", "8b", 0.1551, 0.1761, 0.6045], ["N", "4a", 0, 0.3548, 0.1405]], "relaxed_in": "r²SCAN", "starting_structure": "a calculated one from the Alexandria database"}, "ground_state": {"method": "r²SCAN", "program": "our DFT code", "energy_above_hull_meV_per_atom": 10, "magnetic_order": "none"}, "notes_on_the_results": {"notes": ["Aligned by the mean electrostatic potential, HSE06's valence-band top lies 0.75 eV below r²SCAN's, and its conduction-band bottom 0.25 eV above r²SCAN's, whose gap is 2.31 eV with the supercell's settings. Unless it is said below, a deep level stays put while those edges move, so its depth changes by that edge's shift.", "At the level (0/−1) the hole is localised on a single N (one with 2 Al, 1 Li and 1 Zn neighbours). Its energy is taken from the orbital that it empties, in the distorted cell with that orbital filled, since r²SCAN would spread it out, and moves with the valence-band top from r²SCAN to HSE06. It isn't known whether the defect can turn positive, since no starting structure put a second hole into the first one's distortion.", "At a charge of −1, it has 3 O at 1.99 to 2.06 Å and 1 N at 2.00 Å, where Zn had 1 N at 1.95 Å and 3 O at 2.01 to 2.04 Å. At a charge of 0 the defect has the localised hole. 68% of its orbital is on one N, with 7% on one Zn nearby. The N's 2 bonds to Al, of 1.81 Å, lengthen by 0.06 Å, its bond to Zn, of 1.91 Å, lengthens by 0.03 Å, and its bond to Li, of 2.00 Å, lengthens by 0.29 Å.", "By these energies the crystal can't form from N₂ and O₂ at 1000 K and 1 bar (−1.03 eV for N and −1.10 eV for O), so, of the growths that its competing phases allow, the one that needs the least of those gases is taken, whether or not it is the best. These energies put the crystal 10 meV per atom above its competing phases of other formulas, which is within the functional's error, so it is taken as level with them, which narrows the chemical potentials' range or fixes them.", "At a charge of 0 the defect can capture an electron from the conduction-band bottom, which frees 1.66 eV. The atoms then move, by 1.4 amu^½ Å in mass-weighted distance, and give 0.80 eV to phonons, so the emission peaks at 0.86 eV. Of that relaxation, 0.26 eV is the correction for the cell's size, mostly for the ions' polarisation beyond it. The motion and its forces are only those within the cell. By the forces that set off that motion, the phonons' mean energy is 67 meV, and so the Huang–Rhys factor is 12. That makes the band 0.55 eV wide at half its height in the cold, and 0.59 eV at 300 K. The two states' parabolas cross 0.23 eV up, which is the classical barrier to capture without light. Any error in HSE06's gap passes into these energies. Stiff modes rule the phonons' mean energy, so the Huang–Rhys factor is a lower bound. In our tests in GaN, this method's emission peaks were 0.15 to 0.9 eV too low.", "By this method a hole also traps itself in the perfect crystal, by 0.30 eV, so no more than the rest of its depth binds it to the defect.", "With the Fermi level at the valence-band top, the formation energy is 5.67 eV at a charge of +1. By these runs that charge is never stable, and in a larger cell the defect may not keep it.", "Only the nearest neighbours are listed, so longer bonds may be left out. HSE06 often makes so wide a gap too narrow, by a few tenths of an eV or, in the widest, by over 2 eV, so levels may lie further from one edge or both than is given, and one just inside the true gap may be missed. The edges' error also passes into the formation energies of charged states, and of those with a shallow or localised carrier."]}, "run_times": {"this_property": ["Our DFT code, r²SCAN single point (12 atoms, 72 k-points): 8 s on 4 vCPUs (AMD EPYC).", "Our DFT code, HSE06 single point with band energies (12 atoms, 105 k-points, bands at 4 k-points): 80 s on 16 vCPUs (AMD EPYC).", "Our DFT code, r²SCAN single point with band energies (12 atoms, 126 k-points, bands at 4 k-points): 25 s on 4 vCPUs (Intel Xeon Platinum 8259CL).", "Our DFT code, r²SCAN DFPT Γ-point phonons, permittivity and Born charges with their ground state (12 atoms, 120 k-points, further k-points of its own for the field's response): 38 s on 16 vCPUs (AMD EPYC).", "pydefect, finite-size charge corrections, 15 runs: 2 to 3 s each on 4 vCPUs, summing to 33 s.", "Its runs, timed or not, include those on the perfect crystal, and any on an element, but not those behind its hull of competing phases."]}}